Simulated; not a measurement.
{"formula": "C6H12Cl6N8O2P6", "space_group": "P-1", "property": "orbital make-up of the electronic states", "method": {"name": "r²SCAN+rVV10, with Löwdin's projections of the states", "program": "our DFT code", "known_error": "In our tests on 61 crystals, our DFT code and VASP agreed within 0.05 eV on a centre and 1 point on a share nine times in ten, but another choice of orbitals often changes a share by 10 to 60% of itself, and typically moves a centre by 0.1 eV, or by 0.3 for an early metal's d and 0.7 for a metal's p."}, "notes": ["Our DFT code projects the states on free atoms' orbitals, made orthogonal by Löwdin's method, and our own script averages over energy, so counts and shares are approximate.", "A shell's centre is the mean energy of the middle 80% of its filled states, over all its element's atoms, and its marks are the means around their 10% and 90% points. Its count includes its share of the bonds, so a formally empty shell has one too.", "Energies are from the valence-band top, and states are counted down to −12 eV. A shell may have gaps between its marks, so its centre is a mean and needn't be a level. Weight in a distant band can pull a mark far out, and the centre too.", "The shares of the highest filled and the lowest empty state are means over any states that are degenerate with them. Those within 0.3 eV can differ, since a flatter band nearby can outweigh that state.", "The remaining notes are on the crystal's structure and ground state.", "In a crystal of molecules, the gap in r²SCAN+rVV10 was typically 35 to 45% narrower than by G₀W₀ in our tests."], "caution": "Some of these results are doubtful; see the notes after them.", "values": {"filled_shells": {"C 2p": {"electrons_per_atom": 3.0, "centre_eV": -4.56, "lower_mark_eV": -8.3, "upper_mark_eV": -1.6}, "H 1s": {"electrons_per_atom": 0.7, "centre_eV": -4.79, "lower_mark_eV": -10.3, "upper_mark_eV": -1.5}, "P 3p": {"electrons_per_atom": 1.5, "centre_eV": -6.21, "lower_mark_eV": -9.6, "upper_mark_eV": -2.7}, "O 2p": {"electrons_per_atom": 4.7, "centre_eV": -4.16, "lower_mark_eV": -9.3, "upper_mark_eV": -1.3}, "N 2p": {"electrons_per_atom": 4.3, "centre_eV": -3.24, "lower_mark_eV": -8.9, "upper_mark_eV": -0.5}, "Cl 3p": {"electrons_per_atom": 5.2, "centre_eV": -2.88, "lower_mark_eV": -5.9, "upper_mark_eV": -1.3}}, "shares_within_0.3_eV_of_the_valence_band_top_percent": {"N 2p": 75, "Cl 3p": 11, "C 2p": 4, "P 3p": 2, "H 1s": 2, "O 2p": 2, "the rest": 3}, "shares_within_0.3_eV_of_the_conduction_band_bottom_percent": {"Cl 3p": 34, "P 3p": 20, "N 2p": 3, "C 2p": 1, "the rest": 42}, "shares_of_the_highest_filled_state_percent": {"N 2p": 72, "Cl 3p": 12, "C 2p": 5, "O 2p": 4, "P 3p": 3, "H 1s": 2, "the rest": 3}, "shares_of_the_lowest_empty_state_percent": {"Cl 3p": 33, "P 3p": 20, "N 2p": 2, "C 2p": 1, "O 2p": 1, "the rest": 42}}, "structure": {"cell": {"a": 8.016, "b": 8.458, "c": 9.208, "alpha": 104.46, "beta": 100.44, "gamma": 116.2}, "sites": [["C", "2i", 0.0428, 0.2194, 0.4243], ["C", "2i", 0.1095, 0.8701, 0.7412], ["C", "2i", 0.2437, 0.788, 0.748], ["H", "2i", 0.0729, 0.118, 0.4588], ["H", "2i", 0.0319, 0.8421, 0.8257], ["H", "2i", 0.1805, 0.3378, 0.4326], ["H", "2i", 0.1607, 0.6339, 0.711], ["H", "2i", 0.2004, 0.0241, 0.7778], ["H", "2i", 0.3461, 0.8462, 0.8685], ["P", "2i", 0.2337, 0.7775, 0.4505], ["P", "2i", 0.3261, 0.6248, 0.1951], ["P", "2i", 0.4036, 0.9902, 0.2764], ["O", "2i", 0.0171, 0.6926, 0.4533], ["N", "2i", 0.2361, 0.6054, 0.3323], ["N", "2i", 0.3054, 0.9648, 0.4092], ["N", "2i", 0.361, 0.8379, 0.6406], ["N", "2i", 0.3817, 0.8068, 0.1514], ["Cl", "2i", 0.1414, 0.3909, 0.9968], ["Cl", "2i", 0.2864, 0.0979, 0.1444], ["Cl", "2i", 0.4355, 0.4057, 0.7602]], "relaxed_in": "r²SCAN+rVV10", "starting_structure": "a measured one from the Crystallography Open Database"}, "ground_state": {"method": "r²SCAN+rVV10", "program": "our DFT code", "energy_above_hull_meV_per_atom": 159, "magnetic_order": "none"}, "notes_on_the_results": {"notes": ["What a shell has below the lowest energy that is counted, as in the 2s bands of N, O and F, is left out, so its count can be short. That limit may run through a band here, so the marks and centres of H 1s may depend on it.", "The rest of the states lies in shells that aren't named, such as most elements' outer s, or in no orbital, as between the atoms. At the conduction-band bottom it is so large that the named shells are a poor description."]}, "run_times": {"this_property": ["Our DFT code, r²SCAN+rVV10 single point with density of states (40 atoms, 48 k-points, 448-point k-mesh for the density of states): 2.0 min on 16 vCPUs (AMD EPYC)."]}}